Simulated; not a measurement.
{"formula": "Ti4N", "space_group": "Cmmm", "property": "Bader charges", "method": {"name": "r²SCAN, with Bader's analysis of the density", "program": "our DFT code", "known_error": "In our tests on over 100 crystals, our DFT code's and VASP's mean charges of an element differed by 0.01 e in the median, and by about 0.3 e at most, in perchlorates, where our DFT code's match a calculation with all the electrons."}, "notes": ["Sites are numbered by element in the order of the structure's list, and are given only where an element's atoms differ by 0.05 e or more.", "A Bader charge is not an oxidation state: in a salt it's usually smaller, and in an alloy it also counts how the atoms share the space.", "Our own script averages the atoms' charges, and gives any maximum of the density on a bond between two like atoms of a non-metal or metalloid to those atoms.", "Electrons between the atoms, as in an electride, count as an atom's unless the density has a maximum there."], "structure": {"cell": {"a": 6.972, "b": 6.928, "c": 3.018}, "sites": [["Ti", "4g", 0.2963, 0, 0], ["Ti", "4j", 0, 0.203, 0.5], ["N", "2c", 0.5, 0, 0.5]], "relaxed_in": "r²SCAN", "starting_structure": "a calculated one from the Alexandria database"}, "values": {"mean_charges_e": {"Ti": 0.5, "N": -1.99}, "charges_of_unlike_sites_e": {"Ti1": 0.82, "Ti2": 0.18}, "mean_basin_volumes_Å3": {"Ti": 15.3, "N": 11.5}}, "ground_state": {"method": "r²SCAN", "program": "our DFT code", "energy_above_hull_meV_per_atom": 32, "magnetic_order": "none"}, "run_times": {"this_property": ["Our DFT code, r²SCAN single point with Bader charges (5 atoms, 1,152 k-points): 16 s on 4 vCPUs (AMD EPYC)."]}}